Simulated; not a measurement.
{"formula": "Ca2Ni3IrSb4", "space_group": "P-4m2", "property": "Mössbauer parameters", "of": {"nucleus": "121Sb"}, "method": {"name": "r²SCAN", "program": "dft", "known_error": "In our tests its isomer shifts missed 16 measured ones by 0.5 mm/s on average, and its quadrupole couplings missed 83 measured ones of various elements, three of them Sb's, by 10% in the median."}, "notes": ["The parameters are for atoms at rest. Velocities are for the γ ray of 37.13 keV. The coupling is eQVzz, for the ground level's tabulated quadrupole moment Q of −543 mb (Stone, IAEA, INDC(NDS)-0833, 2021). A site's number counts its element's sites in the structure's order.", "The isomer shift is against InSb, from the density at the nucleus by a straight line that is fitted to the measured shifts of 16 sites. In our tests that line put InSb itself at +0.47 mm/s, and not at zero. How well it ranks similar crystals hasn't been tested.", "Spin–orbit coupling is left out, which can move the gradients at and beside Ir and Sb. In our tests it moved some heavy elements' by next to nothing, and Bi's in Bi₂Se₃ by over half.", "Where the asymmetry is near 1, the signs and Vzz's axis say little."], "caution": "Some of these results are doubtful; see the notes after them.", "values": {"sites": {"Sb1": {"isomer_shift_mm_per_s": 0.17, "quadrupole_coupling_mm_per_s": 8.2, "Vzz_1e21_V_per_m2": -18.7, "asymmetry": 0, "Vzz_axis": "along c"}, "Sb2": {"isomer_shift_mm_per_s": 0.23, "quadrupole_coupling_mm_per_s": 8.1, "Vzz_1e21_V_per_m2": -18.5, "asymmetry": 0, "Vzz_axis": "along c"}, "Sb3": {"isomer_shift_mm_per_s": 2.26, "quadrupole_coupling_mm_per_s": 1.85, "Vzz_1e21_V_per_m2": 4.22, "asymmetry": 0.98}}, "mean_isomer_shift_mm_per_s": 1.23}, "structure": {"cell": {"a": 4.428, "c": 10.242}, "sites": [["Ca", "2g", 0, 0.5, 0.2424], ["Ni", "1a", 0, 0, 0], ["Ni", "2g", 0, 0.5, 0.6232], ["Ir", "1b", 0.5, 0.5, 0], ["Sb", "1c", 0.5, 0.5, 0.5], ["Sb", "1d", 0, 0, 0.5], ["Sb", "2g", 0, 0.5, 0.8651]], "relaxed_in": "r²SCAN", "starting_structure": "a calculated one from the Alexandria database"}, "ground_state": {"method": "r²SCAN", "program": "dft", "energy_above_hull_meV_per_atom": 57, "magnetic_order": "none"}, "notes_on_the_results": {"notes": ["At Sb3 the asymmetry is so near 1 that the quadrupole coupling and Vzz have no sign.", "By Löwdin's projections, Sb1's valence shell holds 1.66 s and 3.59 p electrons, of which the p orbital along the axis of Vzz holds 1.38 electrons, and the two across it 1.10 each on average; Sb2's valence shell holds 1.65 s and 3.59 p electrons, of which the p orbital along the axis of Vzz holds 1.38 electrons, and the two across it 1.10 each on average; Sb3's valence shell holds 1.56 s and 3.71 p electrons, of which the p orbital along the axis of Vzz holds 1.26 electrons, and the two across it 1.22 each on average. These counts move charge from anions to cations, so they compare only between sites with like neighbours, and to about 0.03 electron. In our tests such counts followed large changes of a gradient, but not always those of about 10%. In a few test crystals an s electron was worth about −19 mm/s of shift, and a p electron +1."]}, "run_times": {"this_property": ["r²SCAN single point with electric field gradients, 2 runs (10 atoms): 26 s (968 k-points) and 39 s (1,960 k-points) on 16 vCPUs (AMD EPYC).", "r²SCAN single point (10 atoms, 432 k-points): 49 s on 4 vCPUs (AMD EPYC).", "Together these used 21 vCPU-minutes."]}}